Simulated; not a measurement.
{"formula": "ZnTe", "space_group": "F-43m", "property": "point defect", "of": {"defect": "interstitial H"}, "method": {"name": "r²SCAN+rVV10 supercell at one k-point, searched from several starting structures in PBEsol, corrected for its size, and set against HSE06's band edges", "program": "VASP 6.6.1, with our DFT code for the band edges and the permittivity, and pydefect 0.10.1 for the correction", "known_error": "Hydrogen's levels were 0.07 eV from measured ones on average in eight semiconductors; formation energies were 0.5 eV off for Schottky and Frenkel pairs, nearly all in halides, and a like calculation of neutral oxygen vacancies was 0.8 eV off."}, "notes": ["Charges from +1 to −1 were calculated, in a supercell of 54 atoms whose images lie 12.9 Å apart. There, at one mean-value k-point, away from Γ, VASP relaxed eleven defect structures with PBEsol, and then, with r²SCAN+rVV10, the best at each charge that the defect held. A relaxation stops, often at its first step in the second functional, once it is predicted to gain under 4 meV more in the first or 8 meV in the second, and that gain is counted. One that runs out of steps may have up to 50 meV left. The size correction (after Kumagai and Oba) uses a static permittivity of 10.3.", "H₂ is taken as no richer than at 1000 K and 1 bar, and all else is at 0 K.", "Only the nearest neighbours are listed, so longer bonds may be left out.", "The remaining notes are on the crystal's structure and ground state.", "The gap in r²SCAN+rVV10 is typically 20 to 30% too narrow, by our tests.", "With spin–orbit coupling a gap in r²SCAN+rVV10 is usually too narrow, so it needn't be nearer the real one than the gap without."], "structure": {"cell": {"a": 6.082}, "sites": [["Zn", "4a", 0, 0, 0], ["Te", "4c", 0.25, 0.25, 0.25]], "relaxed_in": "r²SCAN+rVV10", "starting_structure": "a calculated one from the Materials Project"}, "values": {"host_band_gap_eV": 2.32, "stable_charges": [1, -1], "transition_levels": [{"charges": "+1/-1", "above_valence_band_eV": 1.01, "below_conduction_band_eV": 1.3}], "formation_energy_with_fermi_level_at_valence_band_top_eV": {"+1": 1.27, "-1": 3.3}, "formation_energy_with_fermi_level_in_mid_gap_eV": 2.14, "growth_for_these_energies": {"favours_the_defect": "most", "chemical_potentials_from_elements_at_0_K_eV": {"H": -0.71}, "in_equilibrium_with": ["H₂ gas at 1000 K and 1 bar"]}}, "ground_state": {"method": "r²SCAN+rVV10", "program": "our DFT code", "energy_above_hull_meV_per_atom": 0, "magnetic_order": "none"}, "notes_on_the_results": {"notes": ["Aligned by the mean electrostatic potential, HSE06's valence-band top lies 0.26 eV below r²SCAN+rVV10's, and its conduction-band bottom 0.22 eV above r²SCAN+rVV10's, whose gap is 1.84 eV with the supercell's settings. These values leave out spin–orbit coupling, which narrows the ground state's gap by 0.28 eV. Unless it is said below, a deep level stays put while those edges move, so its depth changes by that edge's shift.", "The level (+1/−1) takes more than one electron at once (negative U), and there the charge 0 lies 0.32 eV higher with its hole self-trapped (and its self-interaction taken out).", "At a charge of +1, it has 1 Te at 1.69 Å and 1 Zn at 1.97 Å. At a charge of −1, it has 2 Zn at 1.65 to 1.75 Å, and 2 Zn atoms have moved 0.8 to 1.0 Å towards it.", "The following capture's numbers are only for information, and aren't settled, since one of its two states is never stable. At a charge of 0 the defect can capture an electron from the conduction-band bottom, which frees 1.63 eV. The atoms then move, by 10.3 amu^½ Å in mass-weighted distance, and give 0.90 eV to phonons, so the emission peaks at 0.72 eV. Of that relaxation, 0.10 eV is the correction for the cell's size, mostly for the ions' polarisation beyond it. The motion and its forces are only those within the cell. By the forces that set off that motion, the phonons' mean energy is 24 meV, and so the Huang–Rhys factor is 38. That makes the band 0.34 eV wide at half its height in the cold, and 0.53 eV at 300 K. The two states' parabolas cross 0.14 eV up, which is the classical barrier to capture without light. Any error in HSE06's gap passes into these energies. This capture is at the level (0/−1), 0.69 eV above the valence-band top and 1.63 eV below the conduction-band bottom. That isn't among the levels above, since the state at a charge of 0 misses being stable by 0.32 eV where it comes nearest. In that state the hole traps itself. 28% of its orbital is on one H, with 15% on one Zn and 31% in all on three Te nearby. The H's 2 bonds to Zn, of 1.65 to 1.75 Å, lengthen by between 0.04 and 1.18 Å. The H moves 0.66 Å relative to those neighbours.", "With the Fermi level at the valence-band top, the formation energy is 2.61 eV at a charge of 0. By these runs that charge is never stable.", "The remaining notes are on the crystal's structure and ground state.", "The crystal's relaxation began in space group P3_1 with 6 atoms in the primitive cell, and ended within 0.03 Å of the higher symmetry of space group F-43m."]}, "run_times": {"this_property": ["Our DFT code, r²SCAN single point, 2 runs (2 atoms): 4 s (6×6×6 k-mesh) and 6 s (9×9×9 k-mesh) on 4 vCPUs.", "Our DFT code, r²SCAN single point with band energies, 3 runs (2 atoms): from 5 s (7×7×7 k-mesh, bands at 4 k-points) to 7 s (6×6×6 k-mesh, bands at 45 k-points) on 4 vCPUs (AMD EPYC), summing to 18 s.", "Our DFT code, HSE06 single point with band energies (2 atoms, 6×6×6 k-mesh, bands at 3 k-points): 13 s on 16 vCPUs (AMD EPYC).", "Our DFT code, r²SCAN DFPT Γ-point phonons, permittivity and Born charges with their ground state (2 atoms, 7×7×7 k-mesh, further k-points of its own for the field's response): 16 s on 4 vCPUs (AMD EPYC).", "pydefect, finite-size charge corrections, 14 runs: 2 to 3 s each on 4 vCPUs (Intel Xeon), summing to 31 s.", "Its runs, timed or not, include those on the perfect crystal, and any on an element, but not those behind its hull of competing phases."]}}